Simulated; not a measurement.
{"formula": "ScPd2Ga", "space_group": "Fm-3m", "property": "dilute substitutional solute", "of": {"solute": "Ba"}, "method": {"name": "r²SCAN supercell, relaxed in a fixed cell and corrected for its strain", "program": "dft", "known_error": "In pure non-magnetic metals, plain r²SCAN missed 22 measured heats of solution by 0.13 eV on average and up to 0.5, 32 changes of volume by 0.6 Å³ and up to 3.8, with transition metals' the worst, and 18 bindings with a vacancy by 0.07 eV and up to 0.2, and all three heats at saturation were 0.3 to 0.7 eV too high; no compound was checked."}, "notes": ["One atom of Ba took the place of one of Sc or Ga or Pd in a supercell of 64 atoms that repeats every 11.0 Å, and the atoms were relaxed in the fixed cell. Each of three unlike sites was calculated."], "caution": "The crystal's structure or ground state is in some doubt; see the notes after the results.", "values": {"replaces": "Sc", "heat_of_solution_from_its_element_eV": 1.81, "chemical_potential_of_the_replaced_atom_for_that_heat_from_its_element_eV": -1.38, "heat_of_solution_at_saturation_eV": null, "change_of_volume_Å3_per_solute_atom": 22.6}, "structure": {"cell": {"a": 6.336}, "sites": [["Sc", "4a", 0, 0, 0], ["Pd", "8c", 0.25, 0.25, 0.25], ["Ga", "4b", 0.5, 0.5, 0.5]], "relaxed_in": "r²SCAN", "starting_structure": "a measured one from the Crystallography Open Database"}, "ground_state": {"method": "r²SCAN", "program": "dft", "energy_above_hull_meV_per_atom": 0, "magnetic_order": "none"}, "notes_on_the_results": {"notes": ["With the Ba on Pd, a check fails. One Pd lies 7.1 Å away, about as far as the supercell reaches, yet its bond to one Pd, which is 4.5 Å from the defect, goes from 3.22 to 3.49 Å. So the distortion may be that of the defect and its copies together, and a lone one's may differ. So any figure below for the heat at saturation is only as calculated, and doesn't count as a value.", "Its heat of solution on Sc is 1.81 eV, counted from bcc Ba (space group Im-3m). That is for the growth of the host that favours the solute most, with a chemical potential, counted from the element at 0 K, of −1.38 eV for Sc, in equilibrium with solid Sc₂Pd₅Ga from Alexandria and solid ScPd₃Ga₂ (structure by analogy). The heat would be 2.48 eV on Ga and 3.15 eV on Pd, in the growth that favours each. So those differences needn't be site preferences. The Ba prefers the site of Sc to that of Ga by 0.79 eV where the host is grown poorest in Sc or Pd, and the site of Sc to that of Ga by 0.32 eV where it is poorest in Ga. At saturation the heat on Sc is 2.67 eV, with chemical potentials, counted from the elements at 0 K, of −0.51 eV for Ba and −1.03 eV for Sc, in equilibrium with solid Sc₂Pd₅Ga from Alexandria, solid ScPdGa from the Materials Project and solid BaPd₃Ga₂ from our own calculations. That heat depends on how stable solid Sc₂Pd₅Ga and solid BaPd₃Ga₂ really are, for which only a predicted structure was used. The higher the heat at saturation, the less dissolves.", "With the Ba on Sc, relaxing moves the nearest atoms: 8 Pd by 0.23 Å outwards; 6 Ga by between 0.02 Å inwards and 0.15 Å outwards. The Ba stays on the site, and as nearest neighbours has 8 Pd at 2.98 Å and 6 Ga at 3.15 to 3.32 Å. By the cell's stress and the host's bulk modulus, each atom of Ba would swell the crystal by 22.6 Å³, or 142% of a mean atom's volume. For the fixed cell's strain, 0.14 eV has been taken off its energy there. For a large misfit, larger cells changed the heats by up to 0.2 eV in our three tests, and may change them by more. The solute is set against the supercell relaxed without it, which lies 0.07 eV under the undistorted crystal. This state has no moments, and no run started with one on the solute.", "On Ga the Ba would change the volume by +23.7 Å³, and has 8 Pd at 2.91 to 2.94 Å and 6 Sc at 2.94 to 3.66 Å.", "No site between the atoms was calculated. Each cell was relaxed again after the Ba had been pushed 0.3 Å off its place, so that no symmetry could hold it. That lowered the cell's energy by 0.15 eV for the lone Ba on Sc, 0.28 eV for the lone Ba on Ga and 0.35 eV for the lone Ba on Pd, and the results above are for those forms. A lower form may still have been missed. Zero-point motion and the entropy of vibrations are left out.", "The remaining notes are on the crystal's structure and ground state.", "Learned potentials relaxed some other structures of this formula and put them higher, and DFT didn't calculate them, so one may still be lower."]}, "run_times": {"this_property": ["Choice of a supercell: 3 s on 16 vCPUs (AMD EPYC).", "r²SCAN single point, 3 runs (4 atoms, 3,456 k-points): 8 to 10 s each on 4 vCPUs (AMD EPYC), summing to 27 s.", "r²SCAN single point, 15 runs (64 atoms): from 23 s (3×3×3 k-mesh, spin-polarised) to 7.8 min (6×6×6 k-mesh) on 16 vCPUs (AMD EPYC), summing to 55 min.", "r²SCAN relaxation in a fixed cell, 12 runs (64 atoms, 3×3×3 k-mesh): from 16 s (4 steps) to 4.6 min (9 steps) on 16 vCPUs (AMD EPYC), summing to 23 min.", "Together these used 21 vCPU-hours.", "Its runs, timed or not, include those on the perfect crystal, but not any shared ones behind its elements' energies and its competing phases."]}}